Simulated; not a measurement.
{"formula": "Cd3O2F2", "space_group": "P2_1/c", "property": "orbital make-up of the electronic states", "method": {"name": "r²SCAN, with Löwdin's projections of the states", "program": "our DFT code", "known_error": "In our tests on 61 crystals, our DFT code and VASP agreed within 0.05 eV on a centre and 1 point on a share nine times in ten, but another choice of orbitals often changes a share by 10 to 60% of itself, and typically moves a centre by 0.1 eV, or by 0.3 for an early metal's d and 0.7 for a metal's p."}, "notes": ["Our DFT code projects the states on free atoms' orbitals, made orthogonal by Löwdin's method, and our own script averages over energy, so counts and shares are approximate.", "A shell's centre is the mean energy of the middle 80% of its filled states, over all its element's atoms, and its marks are the means around their 10% and 90% points. Its count includes its share of the bonds, so a formally empty shell has one too.", "What a shell has below the lowest energy that is counted, as in the 2s bands of N, O and F, is left out, so its count can be short.", "In our tests against measurement (in arXiv:1505.05245 and arXiv:2007.11150), r²SCAN put the d states of Zn and Cd 1.6 to 3.2 eV too high.", "Energies are from the valence-band top, and states are counted down to −12 eV, or −17 for Cd 4d. A shell may have gaps between its marks, so its centre is a mean and needn't be a level. Weight in a distant band can pull a mark far out, and the centre too.", "The shares of the highest filled and the lowest empty state are means over any states that are degenerate with them. Those within 0.3 eV can differ, since a flatter band nearby can outweigh that state.", "The remaining notes are on the crystal's structure and ground state.", "The gap of an oxide of Zn, Cd, In or tetravalent Sn in r²SCAN is often half the real one."], "caution": "Some of these results are doubtful; see the notes after them.", "values": {"filled_shells": {"Cd 4d": {"electrons_per_atom": 9.9, "centre_eV": -6.18, "lower_mark_eV": -6.8, "upper_mark_eV": -4.5}, "O 2p": {"electrons_per_atom": 5.3, "centre_eV": -1.54, "lower_mark_eV": -5.6, "upper_mark_eV": -0.2}, "F 2p": {"electrons_per_atom": 5.8, "centre_eV": -3.29, "lower_mark_eV": -5.3, "upper_mark_eV": -2.0}}, "shares_within_0.3_eV_of_the_valence_band_top_percent": {"O 2p": 76, "Cd 4d": 13, "F 2p": 6, "the rest": 5}, "shares_within_0.3_eV_of_the_conduction_band_bottom_percent": {"O 2p": 6, "Cd 4d": 2, "F 2p": 2, "the rest": 91}, "shares_of_the_highest_filled_state_percent": {"O 2p": 76, "Cd 4d": 13, "F 2p": 6, "the rest": 5}, "shares_of_the_lowest_empty_state_percent": {"Cd 4d": 1, "O 2p": 1, "F 2p": 1, "the rest": 97}}, "structure": {"cell": {"a": 6.295, "b": 6.309, "c": 6.178, "beta": 118.66}, "sites": [["Cd", "2a", 0, 0, 0], ["Cd", "4e", 0.3329, 0.0687, 0.7156], ["O", "4e", 0.3416, 0.1201, 0.0797], ["F", "4e", 0.102, 0.6518, 0.9029]], "relaxed_in": "r²SCAN", "starting_structure": "a calculated one, made by putting other elements into a structure from the Materials Project or the Crystallography Open Database and relaxing it with the learned potential PET-OMat"}, "ground_state": {"method": "r²SCAN", "program": "our DFT code", "energy_above_hull_meV_per_atom": 67, "magnetic_order": "none"}, "notes_on_the_results": {"notes": ["The rest of the states lies in shells that aren't named, such as most elements' outer s, or in no orbital, as between the atoms. At the conduction-band bottom it is so large that the named shells are a poor description. Most metals' empty p shells aren't projected on, so their neighbours' counts and shares take in part of that weight."]}, "run_times": {"this_property": ["Our DFT code, r²SCAN single point with density of states (14 atoms, 100 k-points, 900-point k-mesh for the density of states): 39 s on 16 vCPUs (Intel Xeon)."]}}